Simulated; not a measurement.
{"material": "amorphous Zn₀.₆Zr₀.₄O₀.₈₅N₀.₃₇ on InGaAs₂", "family": "amorphous insulators on silicon, germanium and other cubic channels", "design": {"channel": "InGaAs2", "host": "Zn", "guest": "Zr", "share": 0.4, "nitrogen": 0.3}, "what": "one cell of amorphous Zn₀.₆Zr₀.₄O₀.₈₅N₀.₃₇", "formula": "Zn33Zr22N20O47", "method": "Quenched from the melt with the learned potential PET-MAD, which also gave the vibrations, and relaxed with its cell in r²SCAN (our DFT code). The gap with vibrations is from one snapshot, so its difference from the gap at rest is noisy. A gap is at Γ. It passes over one filled level for every 20 anions, and up to as many empty ones that are spread over fewer than ten atoms. The optical permittivity is from r²SCAN in VASP.", "check_against_measurements": {"summary": "This method failed its check, against internal photoemission from one group on 12 channels and photoemission from seven groups on silicon. Between channels, a change in the insulator's conduction edge over the channel's valence edge was 0.68 eV off (root mean square), where 0.5 was allowed and predicting no change gives 0.70. A change of insulator was 0.69 eV off for electrons, against 0.64, and 0.87 for holes, against 0.92. Without silica, both were about twice as far off as predicting no change. Against internal photoemission, the conduction edges of insulators other than silica lay 0.5 eV too low on silicon, on average, and 0.5 eV too high on germanium. Barriers for holes were 0.7 eV too high on average, and Al₂O₃'s and HfO₂'s on silicon 0.9 to 2.3 eV too high. Nine of the alloy channels weren't compared, SiGe among them. The channel's gap, which the barrier for electrons subtracts, is unchecked, as are the density, the permittivity and the bonds.", "properties": {}}, "caveats": ["By our own rule, a cell is partly crystallised if its cations' strongest Bragg peak is over half a perfect crystal's. Glassy ones have 0.15 to 0.4 of it, and some lie between.", "The hybrid's gaps of these glasses can miss those of real films by about 2 eV either way. Silica's is 9.9 eV against a measured 8.9 (Afanas'ev and Stesmans, 2000)."], "quench_ps": 15.0, "partly_crystallised": false, "density_g_cm3": 5.453, "optical_permittivity_zz": 5.206, "gap_ev": {"r2scan": 2.516, "hse06": 3.452, "dielectric_dependent_pbe0": 3.708, "dielectric_dependent_pbe0_with_vibrations": 3.43}, "cations": {"Zn": {"anions_around": 3.667, "median_bond_angstrom": 1.981}, "Zr": {"anions_around": 5.909, "median_bond_angstrom": 2.138}}, "largest_force_left_ev_angstrom": 0.044, "structure_from_learned_potential": {"lattice_angstrom": [[11.587, 0.0, 0.0], [0.0, 11.587, 0.0], [0.0, 0.0, 11.587]], "sites_fractional": [["Zr", 0.9025, 0.5807, 0.4211], ["O", 0.1095, 0.6153, 0.7844], ["N", 0.5659, 0.4704, 0.3003], ["O", 0.1072, 0.1054, 0.5976], ["N", 0.6534, 0.3258, 0.5568], ["O", 0.0087, 0.1905, 0.8803], ["O", 0.592, 0.2617, 0.0546], ["Zr", 0.0455, 0.857, 0.2346], ["N", 0.7122, 0.2743, 0.835], ["Zr", 0.9403, 0.4124, 0.1926], ["O", 0.3529, 0.9725, 0.6161], ["N", 0.8287, 0.0964, 0.0142], ["N", 0.5275, 0.5968, 0.5251], ["N", 0.2663, 0.0716, 0.3479], ["Zn", 0.3681, 0.2021, 0.3402], ["O", 0.0005, 0.2258, 0.231], ["Zn", 0.7398, 0.1824, 0.53], ["Zn", 0.654, 0.5338, 0.1758], ["Zr", 0.0032, 0.5182, 0.6814], ["Zr", 0.8315, 0.7155, 0.1306], ["O", 0.8725, 0.8335, 0.2581], ["Zr", 0.216, 0.4444, 0.0817], ["Zr", 0.987, 0.1641, 0.0582], ["Zn", 0.1215, 0.1569, 0.7607], ["Zn", 0.4177, 0.4579, 0.2317], ["Zr", 0.7576, 0.3878, 0.6939], ["Zn", 0.6459, 0.657, 0.6298], ["Zr", 0.3001, 0.7206, 0.0575], ["N", 0.695, 0.9978, 0.2545], ["Zn", 0.1129, 0.1269, 0.3171], ["Zn", 0.4498, 0.9441, 0.9685], ["Zn", 0.3485, 0.3255, 0.8147], ["Zr", 0.2134, 0.6245, 0.3161], ["O", 0.8504, 0.3437, 0.0563], ["Zr", 0.7854, 0.608, 0.8745], ["Zr", 0.5994, 0.8696, 0.1655], ["Zn", 0.3469, 0.0976, 0.7542], ["N", 0.6914, 0.0205, 0.8045], ["O", 0.4011, 0.6336, 0.9263], ["O", 0.9253, 0.4079, 0.3713], ["Zr", 0.9758, 0.9974, 0.5505], ["N", 0.2903, 0.7327, 0.4366], ["Zn", 0.5198, 0.2257, 0.5821], ["N", 0.2022, 0.8151, 0.9214], ["Zr", 0.2612, 0.8669, 0.7528], ["O", 0.8655, 0.4875, 0.5743], ["Zn", 0.0166, 0.2558, 0.5593], ["N", 0.8958, 0.7446, 0.8079], ["O", 0.7608, 0.2601, 0.2539], ["N", 0.3185, 0.3173, 0.1859], ["Zn", 0.5733, 0.4438, 0.4758], ["Zn", 0.7272, 0.9552, 0.9675], ["O", 0.0378, 0.9719, 0.3683], ["Zn", 0.1544, 0.7553, 0.5224], ["Zn", 0.8862, 0.2434, 0.3639], ["N", 0.7114, 0.7963, 0.0222], ["O", 0.2194, 0.8092, 0.1962], ["O", 0.0238, 0.6444, 0.5491], ["O", 0.4593, 0.8009, 0.064], ["Zn", 0.2507, 0.0525, 0.5111], ["O", 0.4151, 0.2142, 0.9212], ["O", 0.0498, 0.697, 0.325], ["Zn", 0.4154, 0.8337, 0.4237], ["Zn", 0.3103, 0.96, 0.2332], ["O", 0.1685, 0.603, 0.0009], ["O", 0.213, 0.0321, 0.8298], ["O", 0.8809, 0.2466, 0.6662], ["Zr", 0.7015, 0.1361, 0.1397], ["Zn", 0.9608, 0.7698, 0.6582], ["Zn", 0.9597, 0.395, 0.9309], ["Zr", 0.2635, 0.3643, 0.5634], ["O", 0.1044, 0.4808, 0.2283], ["O", 0.3968, 0.2819, 0.4848], ["O", 0.5991, 0.0795, 0.5287], ["O", 0.3311, 0.0345, 0.0756], ["Zr", 0.8466, 0.1402, 0.81], ["O", 0.9889, 0.7991, 0.0754], ["O", 0.2615, 0.419, 0.9173], ["Zn", 0.5591, 0.6701, 0.9874], ["O", 0.7564, 0.6609, 0.4562], ["Zn", 0.6973, 0.3798, 0.9783], ["O", 0.5042, 0.1354, 0.7241], ["O", 0.1015, 0.3873, 0.6431], ["Zr", 0.4257, 0.1863, 0.0968], ["O", 0.6473, 0.7139, 0.2352], ["O", 0.9157, 0.6056, 0.0073], ["O", 0.9131, 0.0082, 0.7155], ["Zr", 0.5884, 0.1563, 0.8813], ["N", 0.8692, 0.1095, 0.4586], ["Zn", 0.1923, 0.3568, 0.3127], ["O", 0.0768, 0.0237, 0.1083], ["N", 0.6749, 0.5481, 0.0147], ["Zn", 0.8352, 0.9846, 0.3406], ["N", 0.3585, 0.4604, 0.6972], ["Zn", 0.1888, 0.9743, 0.991], ["O", 0.6661, 0.8175, 0.6774], ["O", 0.4359, 0.9135, 0.8072], ["N", 0.5732, 0.0372, 0.0389], ["O", 0.0655, 0.3503, 0.0506], ["N", 0.317, 0.5805, 0.1764], ["O", 0.2503, 0.4877, 0.4285], ["O", 0.1104, 0.8642, 0.6373], ["O", 0.5586, 0.8696, 0.4953], ["Zn", 0.3721, 0.6381, 0.5534], ["Zn", 0.721, 0.8237, 0.5034], ["Zn", 0.5133, 0.5003, 0.71], ["Zn", 0.5984, 0.6432, 0.3781], ["O", 0.2645, 0.2356, 0.699], ["Zn", 0.795, 0.8798, 0.7723], ["O", 0.465, 0.9094, 0.2815], ["N", 0.889, 0.4721, 0.8097], ["Zr", 0.2789, 0.5742, 0.8215], ["O", 0.1421, 0.2722, 0.4436], ["O", 0.8792, 0.8525, 0.5312], ["Zr", 0.0409, 0.7152, 0.9275], ["Zr", 0.5496, 0.9584, 0.6633], ["Zn", 0.6133, 0.3143, 0.2949], ["O", 0.3107, 0.7083, 0.6986], ["N", 0.6642, 0.54, 0.7512], ["Zn", 0.5735, 0.0232, 0.3715], ["O", 0.519, 0.1752, 0.2607], ["O", 0.8495, 0.5643, 0.2369]]}, "structure_after_r2scan": {"lattice_angstrom": [[11.877, 0.252, 0.024], [0.252, 11.762, -0.078], [0.024, -0.078, 11.335]], "sites_fractional": [["Zr", 0.8784, 0.5641, 0.433], ["O", 0.1137, 0.6014, 0.7815], ["N", 0.5664, 0.467, 0.2962], ["O", 0.0919, 0.1119, 0.6019], ["N", 0.6455, 0.3248, 0.5703], ["O", 0.0017, 0.196, 0.8862], ["O", 0.5955, 0.2574, 0.0668], ["Zr", 0.0662, 0.8838, 0.2293], ["N", 0.7121, 0.2674, 0.8416], ["Zr", 0.9473, 0.4429, 0.1782], ["O", 0.323, 0.968, 0.5956], ["N", 0.8239, 0.0892, 0.0149], ["N", 0.5243, 0.5858, 0.5395], ["N", 0.2638, 0.0887, 0.3352], ["Zn", 0.3714, 0.2051, 0.3477], ["O", 0.0026, 0.2332, 0.228], ["Zn", 0.7358, 0.1841, 0.5213], ["Zn", 0.6435, 0.5548, 0.1762], ["Zr", 0.9934, 0.5213, 0.6861], ["Zr", 0.8599, 0.7395, 0.1409], ["O", 0.8979, 0.8659, 0.2587], ["Zr", 0.2166, 0.4555, 0.0847], ["Zr", 0.9679, 0.165, 0.0633], ["Zn", 0.121, 0.1518, 0.769], ["Zn", 0.4171, 0.4667, 0.2351], ["Zr", 0.7553, 0.3812, 0.7058], ["Zn", 0.6368, 0.6574, 0.6453], ["Zr", 0.3075, 0.726, 0.0558], ["N", 0.6845, 0.9747, 0.2546], ["Zn", 0.1277, 0.1631, 0.2995], ["Zn", 0.446, 0.9496, 0.9566], ["Zn", 0.3476, 0.3196, 0.8155], ["Zr", 0.2171, 0.6244, 0.3312], ["O", 0.8646, 0.3355, 0.0642], ["Zr", 0.7946, 0.6045, 0.8895], ["Zr", 0.5897, 0.8526, 0.1602], ["Zn", 0.3425, 0.0862, 0.7275], ["N", 0.6949, 0.0193, 0.7987], ["O", 0.4044, 0.6217, 0.9299], ["O", 0.8982, 0.4062, 0.3464], ["Zr", 0.9709, 0.0003, 0.5519], ["N", 0.2998, 0.7412, 0.4334], ["Zn", 0.521, 0.2215, 0.5855], ["N", 0.2021, 0.8124, 0.9113], ["Zr", 0.2568, 0.8624, 0.7379], ["O", 0.8578, 0.4656, 0.5784], ["Zn", 0.0136, 0.2629, 0.568], ["N", 0.9064, 0.7253, 0.7982], ["O", 0.7455, 0.2258, 0.2614], ["N", 0.3201, 0.3285, 0.1902], ["Zn", 0.5794, 0.4344, 0.4648], ["Zn", 0.7224, 0.9447, 0.9597], ["O", 0.0773, 0.955, 0.4034], ["Zn", 0.1598, 0.8199, 0.4722], ["Zn", 0.8825, 0.2428, 0.3522], ["N", 0.73, 0.7983, 0.0393], ["O", 0.2308, 0.8434, 0.172], ["O", 0.0006, 0.6262, 0.5371], ["O", 0.4498, 0.816, 0.0589], ["Zn", 0.2226, 0.0589, 0.4956], ["O", 0.4253, 0.2268, 0.9272], ["O", 0.0828, 0.731, 0.3168], ["Zn", 0.4119, 0.8517, 0.4396], ["Zn", 0.32, 0.9721, 0.2263], ["O", 0.1767, 0.6103, 0.0002], ["O", 0.2177, 0.0271, 0.825], ["O", 0.8764, 0.2392, 0.6713], ["Zr", 0.6897, 0.1118, 0.1435], ["Zn", 0.972, 0.7634, 0.6414], ["Zn", 0.97, 0.372, 0.9175], ["Zr", 0.2582, 0.3608, 0.5756], ["O", 0.1049, 0.4893, 0.2423], ["O", 0.3907, 0.2754, 0.4978], ["O", 0.6039, 0.076, 0.5283], ["O", 0.3307, 0.0496, 0.0664], ["Zr", 0.8417, 0.1317, 0.8142], ["O", 0.0065, 0.802, 0.0738], ["O", 0.2696, 0.4208, 0.9237], ["Zn", 0.5559, 0.5713, 0.9212], ["O", 0.7412, 0.6572, 0.4719], ["Zn", 0.7099, 0.3641, 0.9923], ["O", 0.4986, 0.1286, 0.7271], ["O", 0.0933, 0.3888, 0.6523], ["Zr", 0.4182, 0.1921, 0.1004], ["O", 0.6207, 0.7088, 0.249], ["O", 0.923, 0.6075, 0.019], ["O", 0.9198, 0.9983, 0.7272], ["Zr", 0.5865, 0.1572, 0.8837], ["N", 0.8689, 0.1085, 0.4511], ["Zn", 0.2007, 0.3698, 0.3217], ["O", 0.0748, 0.0299, 0.1068], ["N", 0.6831, 0.5297, 0.0181], ["Zn", 0.8191, 0.9892, 0.3434], ["N", 0.3585, 0.4505, 0.7004], ["Zn", 0.1927, 0.9734, 0.989], ["O", 0.676, 0.8103, 0.6916], ["O", 0.4355, 0.9149, 0.7887], ["N", 0.5714, 0.0327, 0.0272], ["O", 0.0699, 0.3782, 0.0488], ["N", 0.3143, 0.5895, 0.183], ["O", 0.2547, 0.4882, 0.443], ["O", 0.1088, 0.8543, 0.6334], ["O", 0.5589, 0.8616, 0.5128], ["Zn", 0.3718, 0.6439, 0.5502], ["Zn", 0.7215, 0.8198, 0.5105], ["Zn", 0.5137, 0.4855, 0.6858], ["Zn", 0.5833, 0.6462, 0.3959], ["O", 0.2565, 0.2307, 0.7075], ["Zn", 0.8127, 0.8696, 0.7673], ["O", 0.4629, 0.917, 0.2913], ["N", 0.8847, 0.4667, 0.8169], ["Zr", 0.2812, 0.5701, 0.8195], ["O", 0.1376, 0.2837, 0.4469], ["O", 0.8721, 0.8615, 0.5342], ["Zr", 0.0522, 0.7149, 0.9223], ["Zr", 0.5658, 0.9556, 0.6723], ["Zn", 0.6108, 0.3161, 0.2534], ["O", 0.3169, 0.7019, 0.704], ["N", 0.6537, 0.5378, 0.7683], ["Zn", 0.5673, 0.023, 0.3705], ["O", 0.5133, 0.1713, 0.2589], ["O", 0.8629, 0.594, 0.2471]]}, "run_times": ["r²SCAN and HSE06 on the channel's crystal in our DFT code (8 atoms): 279 s on 16 vCPUs (AMD EPYC).", "melt, quench and vibrations of the glass with PET-MAD, 6 runs (122 atoms): 2,447 to 2,571 s each on 4 vCPUs (AMD EPYC).", "r²SCAN relaxation of the glass in our DFT code, 6 runs (122 atoms): 163 to 595 s each on 16 vCPUs (AMD EPYC, Intel Xeon).", "levels of the glass in our DFT code, once with HSE06 and twice with dielectric-dependent PBE0, 6 runs (122 atoms): 713 to 1,082 s each on 16 vCPUs (Intel Xeon).", "melt and quench of the insulator on the channel with PET-MAD, 10 runs (265 atoms): 601 to 1,542 s each on 16 vCPUs (AMD EPYC, Intel Xeon).", "r²SCAN relaxation of the stack in our DFT code, 10 runs (265 atoms): 238 to 955 s each on 16 vCPUs (AMD EPYC, Intel Xeon)."]}